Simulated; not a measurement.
{"formula": "Ba7H12I2", "space_group": "P-6", "property": "Bader charges", "method": {"name": "r²SCAN, with Bader's analysis of the density", "program": "our DFT code", "known_error": "In our tests on over 100 crystals, our DFT code's and VASP's mean charges of an element differed by 0.01 e in the median, and by about 0.3 e at most, in perchlorates, where our DFT code's match a calculation with all the electrons."}, "notes": ["A Bader charge is not an oxidation state: in a salt it's usually smaller, and in an alloy it also counts how the atoms share the space.", "Our own script averages the atoms' charges, and gives any maximum of the density on a bond between two like atoms of a non-metal or metalloid to those atoms.", "The values leave out spin–orbit coupling.", "The remaining notes are on the crystal's structure and ground state.", "The gap in r²SCAN is typically 20 to 30% too narrow, by our tests."], "values": {"mean_charges_e": {"Ba": 1.45, "H": -0.72, "I": -0.76}, "mean_basin_volumes_Å3": {"Ba": 27.6, "H": 13.8, "I": 44.0}}, "structure": {"cell": {"a": 10.816, "c": 4.413}, "sites": [["Ba", "1a", 0, 0, 0], ["Ba", "3j", 0.4015, 0.0897, 0], ["Ba", "3k", 0.0998, 0.7149, 0.5], ["H", "3j", 0.1278, 0.2731, 0], ["H", "3j", 0.4237, 0.3582, 0], ["H", "3k", 0.0538, 0.441, 0.5], ["H", "3k", 0.2096, 0.0958, 0.5], ["I", "1c", "1/3", "2/3", 0], ["I", "1f", "2/3", "1/3", 0.5]], "relaxed_in": "r²SCAN", "starting_structure": "a calculated one from the Alexandria database"}, "ground_state": {"method": "r²SCAN", "program": "our DFT code", "energy_above_hull_meV_per_atom": 5, "magnetic_order": "none"}, "run_times": {"this_property": ["Our DFT code, r²SCAN single point with Bader charges (21 atoms, 144 k-points): 18 s on 16 vCPUs (Intel Xeon)."]}}